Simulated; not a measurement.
{"formula": "MgMoO4·H2O", "space_group": "P-1", "property": "point defect", "of": {"defect": "Mn on Mg's site"}, "method": {"name": "r²SCAN supercell at one k-point, searched from several starting structures in PBEsol, corrected for its size, and set against HSE06's band edges", "program": "VASP 6.6.1, with our DFT code for the band edges and the permittivity, and pydefect 0.10.1 for the correction", "known_error": "Twenty-nine levels of Ti to Cu, nearly all in tetrahedral semiconductors, were 0.2 eV from measured ones on average, but both in gaps of over 3.5 eV were 0.8 too high; formation energies were 0.5 eV off for Schottky and Frenkel pairs, nearly all in halides, and a like calculation of neutral oxygen vacancies was 0.8 eV off."}, "notes": ["Charges from +3 to −1 were calculated, in a supercell of 90 atoms whose images lie 9.8 Å apart. There, at one mean-value k-point, away from Γ, VASP relaxed 29 defect structures with PBEsol, and then, with r²SCAN, the best at each charge that the defect held. A relaxation stops, often at its first step in the second functional, once it is predicted to gain under 4 meV more in the first or 8 meV in the second, and that gain is counted. One that runs out of steps may have up to 50 meV left. The size correction (after Kumagai and Oba) uses a static permittivity of 5.4 to 7.4 by axis.", "Where Mn has a partly filled d or f shell, its levels are less sure, since r²SCAN misplaces such a shell.", "The remaining notes are on the crystal's structure and ground state.", "In a wide-gap oxide of Ti, V, Nb, Ta, Mo or W, the gap in r²SCAN is typically 0 to 15% below the measured edge of absorption, by our tests."], "caution": "Some of these results are doubtful; see the notes after them.", "structure": {"cell": {"a": 5.656, "b": 5.832, "c": 6.889, "alpha": 100.8, "beta": 95.12, "gamma": 106.34}, "sites": [["Mg", "2i", 0.1405, 0.2092, 0.1937], ["Mo", "2i", 0.2449, 0.3787, 0.7489], ["O", "2i", 0.1202, 0.1386, 0.8758], ["O", "2i", 0.1428, 0.2687, 0.4944], ["O", "2i", 0.1425, 0.6342, 0.8303], ["O", "2i", 0.4085, 0.0295, 0.2173], ["O", "2i", 0.4243, 0.5292, 0.2066], ["H", "2i", 0.3691, 0.8525, 0.1895], ["H", "2i", 0.424, 0.9057, 0.8126]], "relaxed_in": "r²SCAN", "starting_structure": "a measured one from the Crystallography Open Database"}, "values": {"host_band_gap_eV": 5.69, "stable_charges": [2, 1, 0], "transition_levels": [{"charges": "+2/+1", "above_valence_band_eV": 1.74, "below_conduction_band_eV": 3.95}, {"charges": "+1/0", "above_valence_band_eV": 2.61, "below_conduction_band_eV": 3.08}], "formation_energy_with_fermi_level_at_valence_band_top_eV": {"+2": -4.3, "+1": -2.56, "0": 0.05, "-1": 5.93}, "formation_energy_with_fermi_level_in_mid_gap_eV": 0.05, "growth_for_these_energies": {"favours_the_defect": "most", "chemical_potentials_from_elements_at_0_K_eV": {"Mn": -2.69, "Mg": -4.78}, "in_equilibrium_with": ["solid H₂O from the Materials Project", "solid MnMoO₄ from the Materials Project"]}, "unpaired_electrons": {"+2": 3, "+1": 4, "0": 5}, "capture_of_a_carrier": {"charge_before": 1, "captures": "electron", "zero_phonon_line_eV": 3.08, "relaxation_energy_eV": 1.17, "mean_phonon_energy_meV": 78, "huang_rhys_factor": 15.1, "classical_barrier_to_nonradiative_capture_eV": 0.78, "emission_peak_if_radiative_eV": 1.91, "emission_width_at_300_K_eV": 0.75}}, "ground_state": {"method": "r²SCAN", "program": "our DFT code", "energy_above_hull_meV_per_atom": 0, "magnetic_order": "none"}, "notes_on_the_results": {"notes": ["Aligned by the mean electrostatic potential, HSE06's valence-band top lies 0.74 eV below r²SCAN's, and its conduction-band bottom 0.38 eV above r²SCAN's, whose gap is 4.57 eV with the supercell's settings. Unless it is said below, a deep level stays put while those edges move, so its depth changes by that edge's shift.", "No negative state was found to be stable in the gap (though the crossing (0/−1) lies only 0.19 eV inside the conduction band).", "At a charge of +2, with three unpaired electrons and 93% of the atoms' spin on one Mn, it has 6 O at 1.84 to 1.99 Å, where Mg had 6 O at 2.03 to 2.14 Å, and 3 H atoms have moved 0.7 to 0.9 Å off their sites. At a charge of +1, with four unpaired electrons and 93% of the atoms' spin on one Mn, it has 6 O at 1.90 to 2.14 Å, where Mg had 6 O at 2.03 to 2.14 Å. At a charge of 0, with five unpaired electrons and 93% of the atoms' spin on one Mn, it has 6 O at 2.06 to 2.19 Å, where Mg had 6 O at 2.03 to 2.14 Å.", "At a charge of +1 the defect can capture an electron from the conduction-band bottom, which frees 3.08 eV. The atoms then move, by 2.9 amu^½ Å in mass-weighted distance, and give 1.17 eV to phonons, so the emission peaks at 1.91 eV. Of that relaxation, 0.34 eV is the correction for the cell's size, mostly for the ions' polarisation beyond it. The motion and its forces are only those within the cell. By the forces that set off that motion, the phonons' mean energy is 78 meV, and so the Huang–Rhys factor is 15. That makes the band 0.71 eV wide at half its height in the cold, and 0.75 eV at 300 K. The two states' parabolas cross 0.78 eV up, which is the classical barrier to capture without light. Any error in HSE06's gap passes into these energies. Stiff modes rule the phonons' mean energy, so the Huang–Rhys factor is a lower bound. This isn't the light of a transition within Mn's own d or f shells, which wasn't calculated. The electron is taken from its band's edge, though by this method it first traps itself in this crystal, by 1.00 eV, which would lower the zero-phonon line by as much. In our tests in GaN, this method's emission peaks were 0.15 to 0.9 eV too low.", "H₂ and O₂ are taken as no richer than at 1000 K and 1 bar, and all else is at 0 K. With the Fermi level less than 2.56 eV above the valence-band top its energy is below zero, so it would form until it had pushed the Fermi level back.", "At a charge of −1, where it isn't stable, the last carriers may be the band's own, which only so small a cell holds near the defect. Only the nearest neighbours are listed, so longer bonds may be left out. In such a compound of Mo, HSE06's gap may be too wide as well as too narrow, and the levels' depths err with it. The edges' error also passes into the formation energies of charged states, and of those with a shallow or localised carrier."]}, "run_times": {"this_property": ["Our DFT code, r²SCAN single point (18 atoms, 48 k-points): 9 s on 4 vCPUs (AMD EPYC).", "Our DFT code, HSE06 single point with band energies (18 atoms, 30 k-points, bands at 4 k-points): 66 s on 16 vCPUs (AMD EPYC).", "Our DFT code, r²SCAN single point with band energies (18 atoms, 100 k-points, bands at 4 k-points): 9 s on 16 vCPUs (AMD EPYC).", "Our DFT code, r²SCAN DFPT Γ-point phonons, permittivity and Born charges with their ground state (18 atoms, 48 k-points, further k-points of its own for the field's response): 34 s on 16 vCPUs (AMD EPYC).", "pydefect, finite-size charge corrections, 31 runs: 2 to 3 s each on 4 vCPUs, summing to 70 s.", "Its runs, timed or not, include those on the perfect crystal, and any on an element, but not those behind its hull of competing phases."]}}